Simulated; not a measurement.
{"formula": "Ru2TaSi", "space_group": "I4/mmm", "property": "optical response and colour of a metal", "method": {"name": "r²SCAN", "program": "dft", "known_error": "In our tests on 21 metals, its reflectance near 633 nm missed the measured one by 4 percentage points in the median, but by 19 to 28 in copper, TiN and AuAl₂, and in an earlier test by 38 in VN."}, "notes": ["The spectrum is that of independent particles, without local fields or spin–orbit coupling. The free electrons' damping isn't calculated, but taken as 0.1 eV. The transitions between bands are smeared by 0.1 eV, and their lifetimes, which would smooth peaks and dips, are left out.", "A reflectance is a flat surface's at normal incidence, and the colour is that of its mirror reflection in daylight. They and ε are means over polarisations. The film is free-standing and has that mean ε, and the sunlight is AM1.5G. The sphere is far smaller than the wavelength, and a value for a range is a mean over photon energy.", "The lowest plasmon is taken as the first energy at which ε₁ rises through zero with an ε₂ under 2, or under 5 if that zero is sharp. The strongest peak of energy loss can lie far higher. Over 8 eV ε₁ often grazes zero, so the plasmon can be many eV wide, and another zero could have counted. Its energy hasn't been tested against measurement."], "structure": {"cell": {"a": 4.126, "c": 6.664}, "sites": [["Ru", "4d", 0, 0.5, 0.25], ["Ta", "2a", 0, 0, 0], ["Si", "2b", 0, 0, 0.5]], "relaxed_in": "r²SCAN", "starting_structure": "a calculated one from the Open Quantum Materials Database"}, "values": {"unscreened_plasma_energy_of_free_electrons_eV": 4.42, "least_unscreened_plasma_energy_over_polarisations_eV": 2.45, "polarisation_of_plasmon_and_onset": "along c", "lowest_plasmon_eV": 22.22, "interband_onset_eV": null, "reflectance_percent": {"450 nm": 54, "550 nm": 50, "633 nm": 47, "650 nm": 47}, "permittivity_at_633_nm": {"ε1": 24, "ε2": 17}, "interband_ε2": {"0.5 eV": 3.6, "0.75 eV": 3.7, "1 eV": 3.3, "1.25 eV": 4.9, "1.5 eV": 8.4, "2 eV": 17, "3 eV": 29, "5 eV": 16}, "colour_CIELAB": {"L*": 76, "a*": 0, "b*": -5, "C*": 5}, "sunlight_absorbed_by_an_opaque_piece_percent": 49, "daylight_through_a_10_nm_film_percent": 19, "width_of_hyperbolic_range_eV": 0.64, "absorption_of_a_small_sphere_in_water_um2_per_um3": {"400 to 700 nm": 4.9, "700 to 1350 nm": 3.8}, "mean_interband_ε2_from_800_to_2500_nm": 4.7}, "ground_state": {"method": "r²SCAN", "program": "dft", "energy_above_hull_meV_per_atom": 42, "magnetic_order": "none"}, "notes_on_the_results": {"notes": ["The free electrons' plasma energy is 4.42 eV (2.4 across c and 6.8 along c). The plasmon is given for light polarised along c, where the crystal conducts best. That polarisation's ε₁ first rises through zero at 1.31 eV, but with an ε₂ of 9.9 that is too damped to count as a plasmon. The lowest zero that is sharp, or has little loss, is the plasmon at 22.22 eV.", "Up to 8 eV, the mean ε₂ of the transitions between bands has a local peak of 34 at 3.3 eV. For light polarised along c, the ε₂ of the transitions between bands is already over 1 at 0.3 eV, the lowest energy that is looked at, so no onset is given. A clear window, in which it stays under 1 just above the plasmon, is looked for only where the plasmon lies under 5 eV.", "At 633 nm, by axis, ε is 30 + 22i across c and 12 + 7.2i along c. Depending on the polarisation, it reflects 53% across c and 35% along c, a contrast of 18 points.", "Between 0.5 and 5 eV, a small sphere of it in water absorbs with its most prominent peak at 1.23 eV, where its cross-section for each volume is 6.1 μm² per μm³ and ε is −4.0 + 7.7i for the polarisation that absorbs most. By 5 eV that cross-section has risen further, to 33. The sphere's plasmon needs ε₁ near −3.5 and a small ε₂.", "From 0.54 eV to 1.18 eV the crystal is hyperbolic: ε₁ is negative for one polarisation and positive for another, and in both larger in size than ε₂. The loss matters least at 0.81 eV, where ε is 18 + 4.8i across c and −46 + 12i along c. Its lower end is set by the positive ε₁, and just beyond it ε is 8.0 + 8.1i across c. Its upper end is set by the negative ε₁, and just beyond it ε is −6.7 + 7.3i along c."]}, "run_times": {"this_property": ["r²SCAN single point with independent-particle optics (4 atoms, 1,024 k-points, 60 bands, k·p interpolation between the k-points): 45 s on 4 vCPUs (AMD EPYC)."]}}